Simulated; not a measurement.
{"formula": "Fe2Pd5Al", "space_group": "Pbam", "property": "magnetic ground state among collinear orders", "method": {"name": "r²SCAN", "program": "dft", "known_error": "On metals of V to Ni other than oxides and halides in our tests, it told rightly whether a magnet has a net moment or is an antiferromagnet in 82 of 96, made strong magnets' net moments 14% too large on average, and gave moments to 13 of 22 that have no magnetic order. Its competing phases and elements may have used any of our builds. Put on one zero, their energies agreed within 0.13 meV per atom in nine of ten, but about one magnetic run in fifty ended in another state."}, "notes": ["The moments are spins alone, and a site's is that within a sphere whose radius is about 0.4 of its atom's shortest bond.", "A label such as Pd2 counts that element's sites, in the structure's order.", "r²SCAN puts the magnetic metals Cr, Fe and Co too low in energy beside many of their compounds, so one that has been made can seem unstable, most of all where that element is among its competing phases.", "Plain r²SCAN's moments in the antiferromagnetic metals that we tested were about right where the measured ones are large, but 1 to 2 μB too high where those are about 2 μB or less. Plain r²SCAN also gives moments, small or large, to many metals that have no magnetic order."], "caution": "Some of these results are doubtful; see the notes after them.", "structure": {"cell": {"a": 5.363, "b": 10.478, "c": 4.044}, "sites": [["Fe", "4g", 0.1817, 0.1377, 0], ["Pd", "2b", 0, 0, 0.5], ["Pd", "4g", 0.187, 0.392, 0], ["Pd", "4h", 0.0788, 0.7392, 0.5], ["Al", "2d", 0, 0.5, 0.5]], "relaxed_in": "r²SCAN", "starting_structure": "a calculated one from the Alexandria database"}, "values": {"magnetic_order": "antiferromagnetic", "kind_of_order_is_decided_in_this_method": true, "net_moment_μB_per_formula_unit": 0.0, "site_moments_μB": {"Fe": [3.45, -3.45], "Pd2": [0.16, -0.16]}, "list_of_orders": [{"order": "the ground state's order (spins opposed in none of the Fe–Fe pairs at 3.46 Å, none at 3.57 Å and all at 4.06 Å)", "energy_meV_per_magnetic_atom": -97}, {"order": "spins opposed in none of the Fe–Fe pairs at 3.46 Å, half at 3.57 Å and all at 4.06 Å", "energy_meV_per_magnetic_atom": -52}, {"order": "spins opposed in all of the Fe–Fe pairs at 3.46 Å, half at 3.57 Å and none at 4.06 Å", "energy_meV_per_magnetic_atom": -48}, {"order": "spins opposed in all of the Fe–Fe pairs at 3.46 Å, all at 3.57 Å and none at 4.06 Å", "energy_meV_per_magnetic_atom": -44}, {"order": "parallel spins", "energy_meV_per_magnetic_atom": 0}]}, "ground_state": {"method": "r²SCAN", "program": "dft", "energy_above_hull_meV_per_atom": 18}, "notes_on_the_results": {"notes": ["By their coarse meshes of k-points, the list's energies can be several meV off.", "Spins are parallel out to 3.57 Å, and opposed in all of the Fe–Fe pairs at 4.04 Å and in none at 4.47 Å. The spins form alternating (001) layers, 4.0 Å apart.", "This is the lowest state found from 14 collinear starts. The list's distances and energies, per Fe, are from rougher runs with fewer k-points, on the structure relaxed from parallel spins. With the two compared states relaxed and with the full k-points, this state lies 97 meV per Fe below parallel spins. The list leaves out further states, from −37 up."]}}